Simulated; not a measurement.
{"formula": "CuV3(PO4)6", "space_group": "R3", "property": "magnetic ground state among collinear orders", "method": {"name": "r²SCAN", "program": "dft", "known_error": "On insulators without a U in our tests, it told rightly whether a magnet has a net moment or is an antiferromagnet in 124 of 135, missed measured ordered moments by 0.4 μB on average, and gave an order to 9 of 22 that really have none. Its competing phases and elements may have used one too. Put on one zero, their energies agreed within 0.13 meV per atom in nine of ten, but about one magnetic run in fifty ended in another state."}, "notes": ["The moments are spins alone, and a site's is that within a sphere whose radius is about 0.4 of its atom's shortest bond.", "A label such as O4 counts that element's sites, in the structure's order."], "caution": "Some of these results are doubtful; see the notes after them.", "structure": {"cell": {"a": 8.246, "c": 21.459}, "sites": [["Cu", "3a", 0, 0, 0.0019], ["V", "3a", 0, 0, 0.2203], ["V", "3a", 0, 0, 0.4972], ["V", "3a", 0, 0, 0.7148], ["P", "9b", 0.0046, 0.2812, 0.1063], ["P", "9b", 0.0014, 0.7203, 0.6083], ["O", "9b", -0.0107, 0.8127, 0.5477], ["O", "9b", 0.0686, 0.2131, 0.7608], ["O", "9b", -0.0048, 0.8175, 0.2684], ["O", "9b", 0.0812, 0.2224, 0.0527], ["O", "9b", 0.1428, 0.4922, 0.116], ["O", "9b", 0.1924, 0.7333, 0.3296], ["O", "9b", 0.1556, 0.4758, 0.834], ["O", "9b", 0.1952, 0.7503, 0.6149]], "relaxed_in": "r²SCAN", "starting_structure": "a calculated one from the Materials Project"}, "values": {"magnetic_order": "antiferromagnetic", "kind_of_order_is_decided_in_this_method": true, "net_moment_μB_per_formula_unit": 0.0, "site_moments_μB": {"Cu": [1.13, -1.13], "O4": [0.1, -0.1], "O8": [0.09, -0.09]}, "list_of_orders": [{"order": "the ground state's order (spins opposed in none of the Cu–Cu pairs at 8.25 Å and all at 8.59 Å)", "energy_meV_per_magnetic_atom": -2.8}, {"order": "spins opposed in 2/3 of the Cu–Cu pairs at 8.25 Å and 1/3 at 8.59 Å", "energy_meV_per_magnetic_atom": -2.5}, {"order": "spins opposed in 2/3 of the Cu–Cu pairs at 8.25 Å and 2/3 at 8.59 Å", "energy_meV_per_magnetic_atom": -0.4}, {"order": "parallel spins", "energy_meV_per_magnetic_atom": 0}]}, "ground_state": {"method": "r²SCAN", "program": "dft", "energy_above_hull_meV_per_atom": 41}, "notes_on_the_results": {"notes": ["By their coarse meshes of k-points, the list's energies can be several meV off.", "Spins are parallel out to 8.25 Å, and opposed in all of the Cu–Cu pairs at 8.59 Å and in all at 11.91 Å. The spins form alternating (001) layers, 7.2 Å apart. With its spins parallel, the net moment is 2.00 μB per formula unit, which counts the spin outside the spheres too.", "This is the lowest state found from five collinear starts. The list's distances and energies, per Cu, are from rougher runs with fewer k-points, on the structure relaxed from parallel spins. With the full k-points, and relaxed only where that promised a gain, this state lies 1.9 meV per Cu below parallel spins. Relaxing this order promised next to no gain, so its structure is the one to which the parallel start relaxed. The list leaves out the state without moments, which lies at +906.", "Without a U, the gap in r²SCAN of a compound with moments on an open d shell can be several times too narrow."]}}